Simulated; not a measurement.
{"material": "amorphous Si₂Tb₂O₇ on monolayer WSe₂", "family": "amorphous insulators on monolayer channels", "design": {"channel": "WSe2", "host": "Si", "guest": "Tb", "share": 0.5, "nitrogen": 0}, "what": "one cell of amorphous Si₂Tb₂O₇", "formula": "Tb20O70Si20", "method": "Quenched from the melt with the learned potential PET-MAD, which also gave the vibrations, and relaxed with its cell in r²SCAN (our DFT code). The gap with vibrations is from one snapshot, so its difference from the gap at rest is noisy. A gap is at Γ. It passes over one filled level for every 20 anions, and up to as many empty ones that are spread over fewer than ten atoms. The optical permittivity is from r²SCAN in VASP.", "check_against_measurements": {"summary": "This method failed its check, against 20 barriers for holes by photoemission on MoS₂ and WS₂ of one or more layers. A change of insulator was 1.31 eV off (root mean square), where 0.5 was allowed and predicting no change gives 1.28. The values were 1.0 eV off, and the worst, one each of TiO₂ and ZnO, 2.5 eV. Three changes of channel on silica were 0.95 eV off, against 0.57. Six conduction edges by internal photoemission were from 0.4 eV too low to 1.4 eV too high. These figures are from before hydrogen was tethered to the anions in the melt. The channel's gap, which the barrier for electrons subtracts, is unchecked, as are the density, the permittivity and the bonds.", "properties": {}}, "known_limit": "Where our DFT code holds a lanthanide's 4f shell in the core, it uses pslibrary's PAW files with an added f projector. That projector was set by agreement with VASP, so a repeat in VASP isn't wholly independent.", "caveats": ["The learned potential treated Tb as Y. DFT has Tb with its 4f shell in the core, so the edges leave out any 4f levels.", "By our own rule, a cell is partly crystallised if its cations' strongest Bragg peak is over half a perfect crystal's. Glassy ones have 0.15 to 0.4 of it, and some lie between.", "The hybrid's gaps of these glasses can miss those of real films by about 2 eV either way. Silica's is 9.9 eV against a measured 8.9 (Afanas'ev and Stesmans, 2000)."], "quench_ps": 14.1, "partly_crystallised": false, "density_g_cm3": 5.414, "optical_permittivity_zz": 2.988, "gap_ev": {"r2scan": 5.003, "hse06": 6.073, "dielectric_dependent_pbe0": 7.624, "dielectric_dependent_pbe0_with_vibrations": 7.367}, "cations": {"Si": {"anions_around": 4.0, "median_bond_angstrom": 1.626}, "Tb": {"anions_around": 7.0, "median_bond_angstrom": 2.344}}, "largest_force_left_ev_angstrom": 0.046, "structure_from_learned_potential": {"lattice_angstrom": [[11.503, 0.0, 0.0], [0.0, 11.503, 0.0], [0.0, 0.0, 11.503]], "sites_fractional": [["O", 0.2706, 0.6845, 0.8973], ["Tb", 0.3612, 0.8419, 0.2993], ["O", 0.394, 0.9101, 0.9196], ["O", 0.218, 0.3538, 0.6524], ["O", 0.4907, 0.2184, 0.4555], ["Tb", 0.1209, 0.3772, 0.9822], ["Tb", 0.5966, 0.2682, 0.0886], ["Tb", 0.9616, 0.9916, 0.7628], ["Tb", 0.4571, 0.1118, 0.6266], ["O", 0.3225, 0.4486, 0.2718], ["Si", 0.9814, 0.6499, 0.9205], ["O", 0.6551, 0.4478, 0.9781], ["O", 0.7575, 0.337, 0.1697], ["O", 0.8089, 0.8615, 0.7151], ["O", 0.095, 0.0053, 0.5874], ["O", 0.24, 0.5609, 0.6134], ["Si", 0.3173, 0.4514, 0.6646], ["O", 0.2645, 0.2493, 0.9733], ["O", 0.5471, 0.7817, 0.326], ["O", 0.0208, 0.5391, 0.9985], ["Si", 0.8619, 0.6028, 0.3392], ["Si", 0.4487, 0.1418, 0.3428], ["Si", 0.8716, 0.4208, 0.5082], ["O", 0.1863, 0.819, 0.2035], ["O", 0.8085, 0.0559, 0.2764], ["O", 0.4544, 0.9279, 0.149], ["O", 0.7669, 0.8389, 0.2902], ["Si", 0.3882, 0.2073, 0.916], ["O", 0.3427, 0.4764, 0.8023], ["O", 0.7323, 0.1367, 0.0292], ["Tb", 0.2688, 0.8544, 0.7938], ["Si", 0.5953, 0.6681, 0.3876], ["O", 0.9017, 0.171, 0.7969], ["O", 0.8377, 0.6549, 0.9258], ["O", 0.2673, 0.4992, 0.0146], ["Tb", 0.8765, 0.1901, 0.1542], ["O", 0.2816, 0.1255, 0.5338], ["Si", 0.5444, 0.6985, 0.6593], ["O", 0.0197, 0.3737, 0.8089], ["O", 0.8872, 0.0683, 0.5821], ["Si", 0.8725, 0.9308, 0.2947], ["O", 0.1813, 0.7724, 0.6296], ["O", 0.7223, 0.613, 0.3672], ["O", 0.6461, 0.0329, 0.6399], ["Tb", 0.5655, 0.3799, 0.4882], ["Si", 0.2824, 0.6943, 0.5768], ["Si", 0.9897, 0.0419, 0.491], ["Si", 0.7475, 0.0055, 0.9756], ["O", 0.0321, 0.1435, 0.4075], ["O", 0.3339, 0.947, 0.6359], ["O", 0.9157, 0.3163, 0.9896], ["Tb", 0.8093, 0.6645, 0.7257], ["O", 0.6941, 0.9178, 0.072], ["Si", 0.6809, 0.9275, 0.7262], ["Tb", 0.8253, 0.4798, 0.0702], ["O", 0.8831, 0.9686, 0.952], ["O", 0.8767, 0.6126, 0.199], ["O", 0.3201, 0.1834, 0.3073], ["O", 0.6643, 0.6398, 0.0904], ["O", 0.1334, 0.5874, 0.2544], ["O", 0.4874, 0.3083, 0.9262], ["O", 0.6776, 0.9907, 0.8532], ["O", 0.8906, 0.4673, 0.377], ["Tb", 0.1907, 0.6681, 0.0946], ["Si", 0.2368, 0.9914, 0.5424], ["O", 0.5081, 0.4741, 0.1453], ["O", 0.9767, 0.342, 0.5609], ["O", 0.5479, 0.1632, 0.2416], ["O", 0.9514, 0.8883, 0.1867], ["O", 0.5867, 0.274, 0.6615], ["Tb", 0.1544, 0.259, 0.4909], ["O", 0.2563, 0.0108, 0.0757], ["Si", 0.9012, 0.3032, 0.8476], ["Tb", 0.8122, 0.7705, 0.1004], ["O", 0.4446, 0.1172, 0.0161], ["O", 0.0316, 0.757, 0.9957], ["Tb", 0.6173, 0.96, 0.2508], ["O", 0.5087, 0.5529, 0.3579], ["O", 0.3812, 0.1571, 0.7884], ["O", 0.7806, 0.354, 0.7911], ["O", 0.8722, 0.5316, 0.6013], ["Tb", 0.0749, 0.9462, 0.0478], ["O", 0.1145, 0.9456, 0.8536], ["O", 0.0471, 0.127, 0.1107], ["Si", 0.4218, 0.5416, 0.2407], ["O", 0.9586, 0.9271, 0.4103], ["Tb", 0.7638, 0.2021, 0.6491], ["O", 0.478, 0.5834, 0.9431], ["O", 0.2234, 0.9242, 0.4205], ["O", 0.4029, 0.703, 0.6598], ["O", 0.5883, 0.821, 0.714], ["O", 0.6194, 0.5989, 0.7297], ["Tb", 0.2209, 0.1806, 0.1535], ["Si", 0.3904, 0.9822, 0.0366], ["Tb", 0.1062, 0.767, 0.3695], ["Si", 0.1781, 0.4563, 0.2791], ["O", 0.5909, 0.6826, 0.5285], ["Si", 0.5746, 0.5482, 0.0409], ["O", 0.4436, 0.4471, 0.6109], ["O", 1.0, 0.6379, 0.7807], ["O", 0.1484, 0.4198, 0.4091], ["O", 0.9439, 0.6873, 0.4115], ["O", 0.7523, 0.3463, 0.5132], ["Tb", 0.0582, 0.4879, 0.6624], ["Si", 0.3397, 0.5645, 0.914], ["O", 0.4653, 0.0052, 0.3779], ["O", 0.1311, 0.3624, 0.1795], ["Tb", 0.5806, 0.4105, 0.7939], ["O", 0.3737, 0.6617, 0.1906], ["O", 0.295, 0.7039, 0.4386]]}, "structure_after_r2scan": {"lattice_angstrom": [[11.521, 0.012, -0.569], [0.012, 11.809, 0.15], [-0.569, 0.15, 10.986]], "sites_fractional": [["O", 0.2676, 0.6849, 0.883], ["Tb", 0.3567, 0.8579, 0.277], ["O", 0.3793, 0.9313, 0.8849], ["O", 0.1914, 0.377, 0.6718], ["O", 0.5239, 0.1856, 0.4737], ["Tb", 0.1304, 0.3706, 0.9793], ["Tb", 0.6091, 0.2588, 0.1108], ["Tb", 0.9386, 0.9992, 0.7726], ["Tb", 0.4389, 0.1117, 0.641], ["O", 0.3496, 0.4678, 0.3151], ["Si", 0.9732, 0.6392, 0.9147], ["O", 0.6498, 0.4427, 0.0021], ["O", 0.7813, 0.3221, 0.1828], ["O", 0.8005, 0.8581, 0.708], ["O", 0.0904, 0.0357, 0.5724], ["O", 0.2489, 0.5615, 0.5812], ["Si", 0.307, 0.449, 0.6544], ["O", 0.2682, 0.2371, 0.9966], ["O", 0.5544, 0.8076, 0.3409], ["O", 0.0309, 0.5366, 0.0022], ["Si", 0.8621, 0.6043, 0.3609], ["Si", 0.4999, 0.1456, 0.3328], ["Si", 0.8236, 0.4166, 0.5115], ["O", 0.1876, 0.8068, 0.1868], ["O", 0.8261, 0.0298, 0.244], ["O", 0.4677, 0.8981, 0.1183], ["O", 0.7787, 0.8231, 0.2698], ["Si", 0.382, 0.2093, 0.9249], ["O", 0.3658, 0.4935, 0.7867], ["O", 0.7328, 0.1357, 0.0333], ["Tb", 0.2411, 0.8534, 0.774], ["Si", 0.6102, 0.6987, 0.4137], ["O", 0.902, 0.1841, 0.7901], ["O", 0.8311, 0.6313, 0.918], ["O", 0.2736, 0.4965, 0.9987], ["Tb", 0.9073, 0.1809, 0.1746], ["O", 0.2645, 0.1423, 0.4915], ["Si", 0.5405, 0.7066, 0.6851], ["O", 0.0043, 0.3907, 0.8017], ["O", 0.8677, 0.0675, 0.5769], ["Si", 0.8835, 0.9116, 0.2878], ["O", 0.1732, 0.7615, 0.5933], ["O", 0.7429, 0.6603, 0.4065], ["O", 0.6098, 0.0058, 0.6216], ["Tb", 0.5104, 0.3713, 0.438], ["Si", 0.2864, 0.6945, 0.5603], ["Si", 0.963, 0.0478, 0.4835], ["Si", 0.7609, 0.0171, 0.9736], ["O", 0.9848, 0.1527, 0.3915], ["O", 0.3101, 0.9603, 0.6206], ["O", 0.9299, 0.314, 0.9966], ["Tb", 0.7866, 0.6628, 0.7104], ["O", 0.7039, 0.9081, 0.0363], ["Si", 0.675, 0.9209, 0.7214], ["Tb", 0.8351, 0.4694, 0.088], ["O", 0.9, 0.9914, 0.9742], ["O", 0.8887, 0.6167, 0.2188], ["O", 0.4545, 0.2649, 0.2621], ["O", 0.6793, 0.6357, 0.1005], ["O", 0.1484, 0.5704, 0.2599], ["O", 0.4801, 0.3076, 0.9442], ["O", 0.7165, 0.0173, 0.8255], ["O", 0.8318, 0.4693, 0.3748], ["Tb", 0.1881, 0.6529, 0.0869], ["Si", 0.2195, 0.0119, 0.5116], ["O", 0.5187, 0.492, 0.1742], ["O", 0.9447, 0.3496, 0.5522], ["O", 0.616, 0.1186, 0.2684], ["O", 0.9768, 0.8577, 0.2068], ["O", 0.5713, 0.2342, 0.7169], ["Tb", 0.1121, 0.2556, 0.5278], ["O", 0.2737, 0.9996, 0.0843], ["Si", 0.8982, 0.3117, 0.8447], ["Tb", 0.8239, 0.7576, 0.0842], ["O", 0.4527, 0.1078, 0.0161], ["O", 0.0137, 0.7501, 0.992], ["Tb", 0.6333, 0.9404, 0.2165], ["O", 0.5264, 0.5853, 0.3821], ["O", 0.3466, 0.1766, 0.7875], ["O", 0.7672, 0.3544, 0.797], ["O", 0.8356, 0.5219, 0.6058], ["Tb", 0.087, 0.9405, 0.0607], ["O", 0.1019, 0.9375, 0.8536], ["O", 0.08, 0.1135, 0.1423], ["Si", 0.4341, 0.5635, 0.2575], ["O", 0.9499, 0.9199, 0.4256], ["Tb", 0.7291, 0.1909, 0.6503], ["O", 0.4782, 0.5958, 0.9578], ["O", 0.1998, 0.9376, 0.3914], ["O", 0.4008, 0.7157, 0.6599], ["O", 0.5934, 0.8145, 0.7629], ["O", 0.6019, 0.5914, 0.7415], ["Tb", 0.2574, 0.1644, 0.1867], ["Si", 0.3933, 0.9782, 0.0186], ["Tb", 0.1057, 0.7634, 0.3638], ["Si", 0.2017, 0.4459, 0.2938], ["O", 0.6085, 0.7202, 0.5606], ["Si", 0.5804, 0.5486, 0.0573], ["O", 0.4177, 0.3979, 0.5964], ["O", 0.9883, 0.6426, 0.7698], ["O", 0.1652, 0.3889, 0.4174], ["O", 0.9764, 0.6402, 0.4502], ["O", 0.7029, 0.3472, 0.5167], ["Tb", 0.0378, 0.5139, 0.6365], ["Si", 0.3444, 0.5703, 0.9056], ["O", 0.4038, 0.0484, 0.3089], ["O", 0.1739, 0.3534, 0.1862], ["Tb", 0.5738, 0.3971, 0.8012], ["O", 0.3739, 0.6691, 0.1877], ["O", 0.3063, 0.7231, 0.4217]]}, "run_times": ["r²SCAN and HSE06 on the channel in our DFT code, 2 runs (3 to 12 atoms): 24 to 45 s each on 16 vCPUs (AMD EPYC, Intel Xeon).", "melt, quench and vibrations of the glass with PET-MAD, 6 runs (110 atoms): 1,655 to 3,302 s each on 4 vCPUs (AMD EPYC).", "r²SCAN relaxation of the glass in our DFT code, 6 runs (110 atoms): 213 to 869 s each on 16 vCPUs (AMD EPYC, Intel Xeon).", "levels of the glass in our DFT code, once with HSE06 and twice with dielectric-dependent PBE0, 6 runs (110 atoms): 219 to 631 s each on 16 vCPUs (AMD EPYC, Intel Xeon).", "melt and quench of the film with PET-MAD, 16 runs (133 atoms): 853 to 1,870 s each on 4 vCPUs (AMD EPYC, Intel Xeon).", "relaxation of the sheet on the film with PET-MAD and D3, 16 runs (169 atoms): 360 to 782 s each on 4 vCPUs (AMD EPYC).", "r²SCAN+rVV10 relaxation of the stack in our DFT code, 16 runs (169 atoms): 88 to 264 s each on 16 vCPUs (AMD EPYC, Intel Xeon)."]}